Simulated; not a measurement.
{"formula": "Ca3Mn3(AsO4)4", "space_group": "P2_1/c", "property": "magnetic ground state among collinear orders", "method": {"name": "r²SCAN+U (U = 1.7 eV on Mn)", "program": "dft", "known_error": "On oxides and halides with a U in our tests, it told rightly whether a magnet has a net moment or is an antiferromagnet in 158 of 184, missed measured ordered moments by 0.3 μB on average, and gave an order to 10 of 11 that really have none. Its competing phases and elements may have used any of our builds. Put on one zero, their energies agreed within 0.13 meV per atom in nine of ten, but about one magnetic run in fifty ended in another state."}, "notes": ["The moments are spins alone, and a site's is that within a sphere whose radius is about 0.4 of its atom's shortest bond.", "A label such as Mn1 counts that element's sites, in the structure's order.", "In our tests on oxides of divalent Mn or Ni, the gap in r²SCAN with a U was mostly too narrow, by up to 1.8 eV."], "caution": "Some of these results are doubtful; see the notes after them.", "structure": {"cell": {"a": 9.104, "b": 5.164, "c": 17.371, "beta": 117.09}, "sites": [["Ca", "2a", 0, 0, 0], ["Ca", "4e", 0.3124, 0.0425, 0.2702], ["Mn", "2d", 0.5, 0, 0.5], ["Mn", "4e", 0.1936, 0.5223, 0.3776], ["As", "4e", 0.0362, 0.5147, 0.1547], ["As", "4e", 0.4377, 0.5098, 0.6008], ["O", "4e", 0.035, 0.6565, 0.6416], ["O", "4e", 0.0893, 0.1476, 0.589], ["O", "4e", 0.1533, 0.5725, 0.8556], ["O", "4e", 0.1808, 0.0533, 0.7569], ["O", "4e", 0.2584, 0.5521, 0.511], ["O", "4e", 0.4198, 0.1959, 0.9134], ["O", "4e", 0.4363, 0.6192, 0.6906], ["O", "4e", 0.4919, 0.7029, 0.8924]], "relaxed_in": "r²SCAN+U (U = 1.7 eV on Mn)", "starting_structure": "a calculated one from the Alexandria database"}, "values": {"magnetic_order": "antiferromagnetic", "kind_of_order_is_decided_in_this_method": true, "net_moment_μB_per_formula_unit": 0.0, "site_moments_μB": {"Mn1": [4.14, -4.14], "Mn2": [4.15, -4.15]}, "list_of_orders": [{"order": "the ground state's order (spins opposed in none of the Mn1–Mn2 pairs at 3.60 Å and all at 3.76 Å)", "energy_meV_per_magnetic_atom": -8.7}, {"order": "spins opposed in all of the Mn1–Mn2 pairs at 3.60 Å, all at 3.76 Å and all of the Mn2–Mn2 pairs at 6.65 Å", "energy_meV_per_magnetic_atom": -7.8}, {"order": "spins opposed in all of the Mn1–Mn2 pairs at 3.60 Å, all at 3.76 Å and none of the Mn2–Mn2 pairs at 6.65 Å", "energy_meV_per_magnetic_atom": -7.8}, {"order": "parallel spins", "energy_meV_per_magnetic_atom": 0}]}, "ground_state": {"method": "r²SCAN+U", "program": "dft", "energy_above_hull_meV_per_atom": 5}, "notes_on_the_results": {"notes": ["By their coarse meshes of k-points, the list's energies can be several meV off.", "Spins are parallel out to 3.60 Å, and opposed in all of the Mn1–Mn2 pairs at 3.76 Å and in half of the Mn2–Mn2 pairs at 4.95 Å.", "This is the lowest state found from 19 collinear starts. The list's distances and energies, per Mn, are from rougher runs with fewer k-points, on the structure relaxed from parallel spins. With the full k-points, and relaxed only where that promised a gain, this state lies 8.7 meV per Mn below parallel spins. Relaxing this order promised next to no gain, so its structure is the one to which the parallel start relaxed. The list leaves out further states, from −5.9 up."]}}